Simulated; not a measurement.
{"material": "amorphous Ta₀.₉Si₀.₁O₂.₄₅ on InGaAs₂", "family": "amorphous insulators on silicon, germanium and other cubic channels", "design": {"channel": "InGaAs2", "host": "Ta", "guest": "Si", "share": 0.1, "nitrogen": 0}, "what": "one periodic stack of amorphous Ta₀.₉Si₀.₁O₂.₄₅ and InGaAs₂(001), with two interfaces", "formula": "Ga24In24Ta36As40O110Si4", "method": "A stack is periodic, with two abrupt interfaces on InGaAs₂(001), and has no native oxide, interlayer, hydrogen or fixed charge. Both of the channel's faces end in Ga and In. The insulator has just enough extra anions to take the electrons of the faces' cut bonds. The channel is an unstrained, ordered cell of eight atoms, and not a random alloy. The insulator was melted and quenched between the faces by the learned potential PET-MAD, with every mass set to 25 u, under restraints that keep the channel whole, its back bonds free of anions, the anions apart and the film unpolarised. Then r²SCAN relaxed it for up to about eight steps at one k-point, with the channel's inner planes held, and lined up the two sides by the potentials at their atoms. The insulator's edges are medians over 6 cells of the glass alone, which PET-MAD quenched and r²SCAN relaxed. They are from PBE0 with 1/ε∞ of exact exchange, in one snapshot of PET-MAD's zero-point and 300 K vibrations. The channel's edges are HSE06's at r²SCAN's lattice, with the valence edge raised as spin–orbit coupling raises r²SCAN's. The code is our DFT code, but for the channel's lattice and spin–orbit shift and the glass's ε∞, which are VASP's.", "check_against_measurements": {"summary": "This method failed its check, against internal photoemission from one group on 12 channels and photoemission from seven groups on silicon. Between channels, a change in the insulator's conduction edge over the channel's valence edge was 0.68 eV off (root mean square), where 0.5 was allowed and predicting no change gives 0.70. A change of insulator was 0.69 eV off for electrons, against 0.64, and 0.87 for holes, against 0.92. Without silica, both were about twice as far off as predicting no change. Against internal photoemission, the conduction edges of insulators other than silica lay 0.5 eV too low on silicon, on average, and 0.5 eV too high on germanium. Barriers for holes were 0.7 eV too high on average, and Al₂O₃'s and HfO₂'s on silicon 0.9 to 2.3 eV too high. Nine of the alloy channels weren't compared, SiGe among them. The channel's gap, which the barrier for electrons subtracts, is unchecked, as are the density, the permittivity and the bonds.", "properties": {}}, "caveats": ["The potential feels no long-range field, and it sets where the ions near the interface end up, and so the interface's dipole. Melting eight pairs again in r²SCAN moved their mean barriers by up to 0.7 eV, and the standard errors leave that out.", "A stack has a gap if r²SCAN gives it over 0.3 eV at its one k-point. The others are averaged in, and the mean is unsound if they are the majority.", "By our own rule, a cell is partly crystallised if its cations' strongest Bragg peak is over half a perfect crystal's. Glassy ones have 0.15 to 0.4 of it, and some lie between.", "The hybrid's gaps of these glasses can miss those of real films by about 2 eV either way. Silica's is 9.9 eV against a measured 8.9 (Afanas'ev and Stesmans, 2000)."], "this_stack": {"electron_barrier_ev": 1.591, "hole_barrier_ev": 3.679, "r2scan_gap_at_one_k_point_ev": 1.576}, "mean_of_all_stacks": {"electron_barrier_ev": 1.94, "hole_barrier_ev": 3.328, "percent_with_a_gap": 100.0}, "partly_crystallised": false, "strongest_bragg_peak_of_the_cations": 0.379, "mean_atom_of_the_channel_faces": {"bonds_to_insulator_anions": 2.125, "bonds_to_insulator_cations": 0.0, "bonds_along_the_face": 0.0, "share_with_under_four_bonds": 0.0}, "largest_force_left_ev_angstrom": 0.028, "quench_ps": 13.8, "structure_from_learned_potential": {"lattice_angstrom": [[11.782, 0.0, 0.0], [0.0, 11.782, 0.0], [0.0, 0.0, 32.792]], "sites_fractional": [["Ga", 0.9811, 0.9781, 0.4413], ["In", 0.2698, 0.2602, 0.4529], ["Ga", 0.9746, 0.481, 0.4493], ["In", 0.2674, 0.7809, 0.4438], ["Ga", 0.4782, 0.969, 0.444], ["In", 0.7579, 0.2725, 0.4466], ["Ga", 0.4688, 0.4806, 0.4589], ["In", 0.7704, 0.7826, 0.4487], ["As", 0.1103, 0.3657, 0.4085], ["As", 0.3857, 0.1259, 0.4049], ["As", 0.1118, 0.8725, 0.3985], ["As", 0.3853, 0.6227, 0.4083], ["As", 0.6049, 0.3849, 0.4073], ["As", 0.879, 0.1296, 0.4034], ["As", 0.6119, 0.8635, 0.4016], ["As", 0.8817, 0.6265, 0.4064], ["Ga", 0.9988, 0.2496, 0.3594], ["In", 0.251, 0.004, 0.3589], ["Ga", 0.9983, 0.7437, 0.3582], ["In", 0.2464, 0.4982, 0.3628], ["Ga", 0.4999, 0.2515, 0.3604], ["In", 0.7452, 0.9988, 0.3596], ["Ga", 0.4973, 0.7405, 0.3592], ["In", 0.7468, 0.5012, 0.3608], ["As", 0.1151, 0.125, 0.3144], ["As", 0.385, 0.375, 0.3144], ["As", 0.1151, 0.625, 0.3144], ["As", 0.385, 0.875, 0.3144], ["As", 0.6151, 0.125, 0.3144], ["As", 0.885, 0.375, 0.3144], ["As", 0.6151, 0.625, 0.3144], ["As", 0.885, 0.875, 0.3144], ["Ga", 0.0, 0.0, 0.2695], ["In", 0.25, 0.25, 0.2695], ["Ga", 0.0, 0.5, 0.2695], ["In", 0.25, 0.75, 0.2695], ["Ga", 0.5, 0.0, 0.2695], ["In", 0.75, 0.25, 0.2695], ["Ga", 0.5, 0.5, 0.2695], ["In", 0.75, 0.75, 0.2695], ["As", 0.1151, 0.375, 0.2245], ["As", 0.385, 0.125, 0.2245], ["As", 0.1151, 0.875, 0.2245], ["As", 0.385, 0.625, 0.2245], ["As", 0.6151, 0.375, 0.2245], ["As", 0.885, 0.125, 0.2245], ["As", 0.6151, 0.875, 0.2245], ["As", 0.885, 0.625, 0.2245], ["Ga", 0.0, 0.25, 0.1796], ["In", 0.25, 0.0, 0.1796], ["Ga", 0.0, 0.75, 0.1796], ["In", 0.25, 0.5, 0.1796], ["Ga", 0.5, 0.25, 0.1796], ["In", 0.75, 0.0, 0.1796], ["Ga", 0.5, 0.75, 0.1796], ["In", 0.75, 0.5, 0.1796], ["As", 0.1151, 0.125, 0.1347], ["As", 0.385, 0.375, 0.1347], ["As", 0.1151, 0.625, 0.1347], ["As", 0.385, 0.875, 0.1347], ["As", 0.6151, 0.125, 0.1347], ["As", 0.885, 0.375, 0.1347], ["As", 0.6151, 0.625, 0.1347], ["As", 0.885, 0.875, 0.1347], ["Ga", 0.0065, 0.9966, 0.0921], ["In", 0.2526, 0.2445, 0.0868], ["Ga", 0.9999, 0.502, 0.0896], ["In", 0.245, 0.7546, 0.0897], ["Ga", 0.4955, 0.0088, 0.0898], ["In", 0.7417, 0.2561, 0.0909], ["Ga", 0.4953, 0.5064, 0.0921], ["In", 0.7488, 0.7509, 0.0884], ["As", 0.1092, 0.3746, 0.0451], ["As", 0.4017, 0.137, 0.0395], ["As", 0.1189, 0.8833, 0.0421], ["As", 0.3801, 0.6257, 0.0479], ["As", 0.6082, 0.389, 0.0475], ["As", 0.8855, 0.1229, 0.0543], ["As", 0.6103, 0.8824, 0.0461], ["As", 0.8887, 0.6298, 0.0426], ["Ga", 0.9664, 0.2611, 0.0073], ["In", 0.2916, 0.9779, 0.0021], ["Ga", 0.0212, 0.741, 0.9989], ["In", 0.2464, 0.4992, 0.0022], ["Ga", 0.496, 0.3167, 0.9874], ["In", 0.7656, 0.9969, 0.0081], ["Ga", 0.4914, 0.7537, 0.0055], ["In", 0.7615, 0.4877, 0.0015], ["O", 0.8648, 0.5467, 0.8626], ["Si", 0.5946, 0.035, 0.902], ["O", 0.7451, 0.0424, 0.5403], ["O", 0.3069, 0.5247, 0.7628], ["O", 0.8493, 0.3404, 0.9833], ["O", 0.7709, 0.1326, 0.9682], ["O", 0.9716, 0.0303, 0.5606], ["O", 0.0885, 0.8485, 0.7817], ["O", 0.8414, 0.5458, 0.6968], ["O", 0.8116, 0.5256, 0.5498], ["O", 0.3581, 0.3906, 0.4749], ["O", 0.7936, 0.1269, 0.6177], ["O", 0.8091, 0.3074, 0.5699], ["Ta", 0.8334, 0.0008, 0.5848], ["O", 0.9591, 0.7086, 0.5479], ["Ta", 0.4984, 0.0817, 0.8123], ["O", 0.5973, 0.1417, 0.5842], ["Ta", 0.1617, 0.7185, 0.6362], ["O", 0.0768, 0.1278, 0.8818], ["Ta", 0.3029, 0.3765, 0.7305], ["O", 0.8661, 0.3883, 0.4785], ["Ta", 0.5256, 0.069, 0.6387], ["Ta", 0.3369, 0.3746, 0.9213], ["Ta", 0.4136, 0.5968, 0.6651], ["Ta", 0.6053, 0.1186, 0.5234], ["O", 0.3915, 0.8445, 0.9742], ["O", 0.1351, 0.4102, 0.7262], ["Ta", 0.8105, 0.3865, 0.7068], ["Ta", 0.1766, 0.434, 0.5961], ["Ta", 0.0154, 0.9913, 0.8609], ["Ta", 0.9699, 0.6246, 0.83], ["O", 0.7646, 0.7603, 0.9056], ["O", 0.516, 0.5258, 0.5126], ["O", 0.9984, 0.2552, 0.5271], ["O", 0.2288, 0.0438, 0.9469], ["O", 0.4512, 0.7934, 0.7409], ["O", 0.6337, 0.3524, 0.9585], ["Ta", 0.2333, 0.8938, 0.8078], ["O", 0.8385, 0.3538, 0.9028], ["O", 0.6407, 0.1657, 0.9041], ["O", 0.4307, 0.5424, 0.6066], ["Ta", 0.6941, 0.2635, 0.6117], ["Ta", 0.3183, 0.1758, 0.5632], ["O", 0.6766, 0.4481, 0.7399], ["O", 0.3906, 0.107, 0.6094], ["O", 0.9036, 0.7653, 0.7266], ["O", 0.7685, 0.8443, 0.5815], ["O", 0.296, 0.7465, 0.7956], ["O", 0.0839, 0.6555, 0.8659], ["O", 0.6218, 0.178, 0.7914], ["Ta", 0.1541, 0.1751, 0.9334], ["O", 0.538, 0.0284, 0.7532], ["O", 0.5877, 0.9232, 0.6195], ["O", 0.9989, 0.9674, 0.7211], ["O", 0.841, 0.8731, 0.9727], ["O", 0.0733, 0.0474, 0.4798], ["O", 0.8001, 0.6692, 0.6219], ["O", 0.9447, 0.3243, 0.6855], ["Ta", 0.3867, 0.8429, 0.9107], ["O", 0.7408, 0.3594, 0.6551], ["O", 0.2513, 0.3086, 0.7862], ["Ta", 0.4018, 0.9377, 0.7327], ["O", 0.7402, 0.7166, 0.5059], ["O", 0.8876, 0.3754, 0.7617], ["O", 0.7312, 0.7948, 0.677], ["O", 0.4372, 0.2604, 0.9374], ["O", 0.6924, 0.9561, 0.9215], ["O", 0.1596, 0.8775, 0.6537], ["O", 0.1673, 0.7188, 0.4911], ["O", 0.4284, 0.0003, 0.6803], ["O", 0.1886, 0.082, 0.5714], ["Ta", 0.6474, 0.6594, 0.9191], ["Ta", 0.4023, 0.6467, 0.7695], ["Ta", 0.804, 0.6866, 0.5548], ["O", 0.6076, 0.5487, 0.8796], ["Ta", 0.0801, 0.1212, 0.5283], ["O", 0.5962, 0.6692, 0.9724], ["O", 0.6287, 0.6608, 0.5774], ["O", 0.7729, 0.5475, 0.9372], ["O", 0.9382, 0.9977, 0.8125], ["Si", 0.8076, 0.8814, 0.9255], ["O", 0.7219, 0.2415, 0.7296], ["O", 0.2411, 0.2668, 0.8852], ["O", 0.4606, 0.3265, 0.747], ["O", 0.2224, 0.2971, 0.96], ["O", 0.2129, 0.5341, 0.5501], ["O", 0.5144, 0.7502, 0.9019], ["O", 0.0192, 0.5227, 0.5023], ["Ta", 0.9062, 0.3951, 0.538], ["O", 0.4859, 0.596, 0.8149], ["O", 0.3324, 0.8887, 0.8603], ["O", 0.4745, 0.5974, 0.7185], ["O", 0.5389, 0.6941, 0.6495], ["O", 0.8997, 0.7536, 0.808], ["O", 0.581, 0.0156, 0.4825], ["O", 0.1958, 0.5567, 0.6318], ["O", 0.0211, 0.7519, 0.9425], ["Ta", 0.8618, 0.6913, 0.6772], ["O", 0.3897, 0.1776, 0.8311], ["Ta", 0.2126, 0.2141, 0.8297], ["O", 0.1231, 0.8822, 0.8559], ["O", 0.3902, 0.9695, 0.7946], ["O", 0.5755, 0.2161, 0.6524], ["Ta", 0.0403, 0.3588, 0.7737], ["O", 0.258, 0.2411, 0.7044], ["O", 0.1402, 0.6343, 0.9866], ["O", 0.7921, 0.9765, 0.7549], ["O", 0.3653, 0.8991, 0.4697], ["O", 0.6566, 0.0375, 0.6846], ["O", 0.9996, 0.5173, 0.9251], ["O", 0.1859, 0.0625, 0.8149], ["O", 0.2333, 0.5069, 0.9298], ["O", 0.9063, 0.9388, 0.8975], ["Si", 0.5175, 0.4945, 0.8478], ["O", 0.2933, 0.3261, 0.5803], ["Ta", 0.128, 0.6401, 0.9254], ["Ta", 0.1044, 0.6402, 0.5314], ["O", 0.4417, 0.153, 0.5285], ["Ta", 0.657, 0.7785, 0.6268], ["O", 0.0747, 0.1219, 0.6588], ["O", 0.0244, 0.4361, 0.5773], ["O", 0.8787, 0.9004, 0.4689], ["O", 0.6654, 0.2432, 0.4993], ["O", 0.6054, 0.3875, 0.584], ["Ta", 0.7431, 0.2588, 0.9375], ["O", 0.2221, 0.2014, 0.5115], ["O", 0.0514, 0.2187, 0.7446], ["O", 0.0346, 0.523, 0.7942], ["Ta", 0.6881, 0.0792, 0.7358], ["O", 0.1578, 0.7355, 0.5813], ["Ta", 0.9379, 0.8787, 0.7675], ["O", 0.2607, 0.7403, 0.9178], ["O", 0.0141, 0.6965, 0.6562], ["O", 0.3517, 0.4512, 0.6823], ["O", 0.3049, 0.7104, 0.6682], ["O", 0.4742, 0.9895, 0.9189], ["O", 0.3991, 0.4392, 0.9741], ["O", 0.2502, 0.9322, 0.7437], ["O", 0.5809, 0.3985, 0.8199], ["O", 0.0244, 0.1772, 0.9644], ["O", 0.4137, 0.4428, 0.8739], ["O", 0.9151, 0.9312, 0.6363], ["Si", 0.8758, 0.4871, 0.9086], ["Ta", 0.0972, 0.2597, 0.689], ["O", 0.1374, 0.3393, 0.6409], ["Ta", 0.038, 0.9716, 0.6673], ["O", 0.0657, 0.2888, 0.8252], ["Ta", 0.5457, 0.5253, 0.5676], ["Ta", 0.6039, 0.3343, 0.7679], ["O", 0.5832, 0.0107, 0.8522]]}, "structure_after_r2scan": {"lattice_angstrom": [[11.782, 0.0, 0.0], [0.0, 11.782, 0.0], [0.0, 0.0, 32.792]], "sites_fractional": [["Ga", 0.9856, 0.9753, 0.4392], ["In", 0.2745, 0.2638, 0.4511], ["Ga", 0.9784, 0.4796, 0.4474], ["In", 0.2712, 0.7796, 0.442], ["Ga", 0.4793, 0.9669, 0.4429], ["In", 0.7605, 0.2693, 0.4442], ["Ga", 0.4752, 0.4804, 0.4574], ["In", 0.7731, 0.7838, 0.4482], ["As", 0.1126, 0.3643, 0.4072], ["As", 0.3897, 0.1263, 0.4047], ["As", 0.1147, 0.8685, 0.3971], ["As", 0.3905, 0.6224, 0.4073], ["As", 0.6072, 0.383, 0.4062], ["As", 0.8837, 0.1281, 0.4028], ["As", 0.6137, 0.8615, 0.4009], ["As", 0.8847, 0.6271, 0.4061], ["Ga", 0.9999, 0.2495, 0.3584], ["In", 0.2522, 0.0054, 0.359], ["Ga", 0.9978, 0.7432, 0.3572], ["In", 0.248, 0.4991, 0.3625], ["Ga", 0.5009, 0.2513, 0.3595], ["In", 0.7461, 0.9992, 0.3595], ["Ga", 0.4973, 0.7411, 0.3581], ["In", 0.7485, 0.5023, 0.3605], ["As", 0.1151, 0.125, 0.3144], ["As", 0.385, 0.375, 0.3144], ["As", 0.1151, 0.625, 0.3144], ["As", 0.385, 0.875, 0.3144], ["As", 0.6151, 0.125, 0.3144], ["As", 0.885, 0.375, 0.3144], ["As", 0.6151, 0.625, 0.3144], ["As", 0.885, 0.875, 0.3144], ["Ga", 0.0, 0.0, 0.2695], ["In", 0.25, 0.25, 0.2695], ["Ga", 0.0, 0.5, 0.2695], ["In", 0.25, 0.75, 0.2695], ["Ga", 0.5, 0.0, 0.2695], ["In", 0.75, 0.25, 0.2695], ["Ga", 0.5, 0.5, 0.2695], ["In", 0.75, 0.75, 0.2695], ["As", 0.1151, 0.375, 0.2245], ["As", 0.385, 0.125, 0.2245], ["As", 0.1151, 0.875, 0.2245], ["As", 0.385, 0.625, 0.2245], ["As", 0.6151, 0.375, 0.2245], ["As", 0.885, 0.125, 0.2245], ["As", 0.6151, 0.875, 0.2245], ["As", 0.885, 0.625, 0.2245], ["Ga", 0.0, 0.25, 0.1796], ["In", 0.25, 0.0, 0.1796], ["Ga", 0.0, 0.75, 0.1796], ["In", 0.25, 0.5, 0.1796], ["Ga", 0.5, 0.25, 0.1796], ["In", 0.75, 0.0, 0.1796], ["Ga", 0.5, 0.75, 0.1796], ["In", 0.75, 0.5, 0.1796], ["As", 0.1151, 0.125, 0.1347], ["As", 0.385, 0.375, 0.1347], ["As", 0.1151, 0.625, 0.1347], ["As", 0.385, 0.875, 0.1347], ["As", 0.6151, 0.125, 0.1347], ["As", 0.885, 0.375, 0.1347], ["As", 0.6151, 0.625, 0.1347], ["As", 0.885, 0.875, 0.1347], ["Ga", 0.0071, 0.9953, 0.0919], ["In", 0.254, 0.2435, 0.0871], ["Ga", 0.0013, 0.5003, 0.089], ["In", 0.2451, 0.7541, 0.0897], ["Ga", 0.4975, 0.0069, 0.0892], ["In", 0.7424, 0.2551, 0.0914], ["Ga", 0.4976, 0.5045, 0.0922], ["In", 0.7503, 0.7492, 0.0881], ["As", 0.1111, 0.3705, 0.0443], ["As", 0.4031, 0.1367, 0.0385], ["As", 0.1184, 0.8808, 0.041], ["As", 0.3809, 0.623, 0.0482], ["As", 0.6088, 0.3851, 0.047], ["As", 0.8841, 0.1203, 0.0543], ["As", 0.6125, 0.8808, 0.0446], ["As", 0.8896, 0.6259, 0.0415], ["Ga", 0.9711, 0.2519, 0.0071], ["In", 0.2926, 0.974, 0.0021], ["Ga", 0.0238, 0.7348, 0.998], ["In", 0.2512, 0.4953, 0.002], ["Ga", 0.4977, 0.3068, 0.9875], ["In", 0.7711, 0.9925, 0.0059], ["Ga", 0.4926, 0.7491, 0.0058], ["In", 0.7653, 0.4787, 0.0011], ["O", 0.8681, 0.539, 0.8607], ["Si", 0.5957, 0.0294, 0.9023], ["O", 0.7498, 0.032, 0.5388], ["O", 0.3008, 0.5288, 0.754], ["O", 0.8556, 0.3326, 0.9819], ["O", 0.7944, 0.1209, 0.9627], ["O", 0.9787, 0.0282, 0.5547], ["O", 0.0991, 0.8409, 0.7808], ["O", 0.8641, 0.529, 0.6924], ["O", 0.8194, 0.5165, 0.5485], ["O", 0.3601, 0.3959, 0.473], ["O", 0.8039, 0.1194, 0.6148], ["O", 0.8163, 0.2963, 0.5661], ["Ta", 0.8464, 0.9953, 0.5817], ["O", 0.9738, 0.6974, 0.5488], ["Ta", 0.5135, 0.0711, 0.8103], ["O", 0.6054, 0.136, 0.5824], ["Ta", 0.1774, 0.708, 0.6335], ["O", 0.0612, 0.1131, 0.884], ["Ta", 0.3153, 0.3716, 0.726], ["O", 0.8679, 0.3868, 0.4758], ["Ta", 0.5332, 0.0626, 0.6371], ["Ta", 0.3358, 0.362, 0.9209], ["Ta", 0.4364, 0.5864, 0.6637], ["Ta", 0.6122, 0.1092, 0.5212], ["O", 0.3929, 0.84, 0.9739], ["O", 0.1444, 0.3998, 0.7213], ["Ta", 0.8254, 0.3729, 0.7045], ["Ta", 0.1813, 0.4205, 0.5946], ["Ta", 0.0083, 0.9773, 0.8613], ["Ta", 0.9765, 0.6143, 0.8286], ["O", 0.7549, 0.7488, 0.9054], ["O", 0.5271, 0.5227, 0.5112], ["O", 0.0028, 0.2476, 0.5198], ["O", 0.2351, 0.0274, 0.944], ["O", 0.4524, 0.7823, 0.7363], ["O", 0.6383, 0.3356, 0.96], ["Ta", 0.2422, 0.8897, 0.8079], ["O", 0.842, 0.3468, 0.9008], ["O", 0.6438, 0.1587, 0.9046], ["O", 0.4461, 0.5388, 0.6042], ["Ta", 0.7033, 0.2558, 0.609], ["Ta", 0.3259, 0.1676, 0.5616], ["O", 0.6953, 0.4381, 0.7393], ["O", 0.3987, 0.0955, 0.6075], ["O", 0.9094, 0.7447, 0.7282], ["O", 0.7831, 0.8374, 0.5808], ["O", 0.3046, 0.7434, 0.794], ["O", 0.0882, 0.648, 0.8648], ["O", 0.6346, 0.1692, 0.7881], ["Ta", 0.1539, 0.1559, 0.9316], ["O", 0.5549, 0.0125, 0.7525], ["O", 0.5976, 0.9154, 0.6187], ["O", 0.0117, 0.9393, 0.7163], ["O", 0.8402, 0.8604, 0.9721], ["O", 0.0884, 0.0407, 0.4754], ["O", 0.8157, 0.6602, 0.621], ["O", 0.9524, 0.2956, 0.6834], ["Ta", 0.3856, 0.8392, 0.9113], ["O", 0.7524, 0.3488, 0.6529], ["O", 0.2623, 0.3157, 0.7827], ["Ta", 0.4115, 0.9303, 0.7318], ["O", 0.7577, 0.711, 0.5052], ["O", 0.9085, 0.364, 0.758], ["O", 0.7526, 0.7907, 0.6748], ["O", 0.4391, 0.2519, 0.937], ["O", 0.6875, 0.9469, 0.9238], ["O", 0.188, 0.8681, 0.649], ["O", 0.1762, 0.7071, 0.4888], ["O", 0.4395, 0.9985, 0.6802], ["O", 0.1955, 0.075, 0.5677], ["Ta", 0.6398, 0.6467, 0.9191], ["Ta", 0.404, 0.638, 0.7668], ["Ta", 0.8176, 0.6773, 0.5543], ["O", 0.5968, 0.5372, 0.8793], ["Ta", 0.0902, 0.1165, 0.5233], ["O", 0.5915, 0.6585, 0.9723], ["O", 0.6434, 0.6578, 0.5764], ["O", 0.7706, 0.5373, 0.9355], ["O", 0.9467, 0.9881, 0.8102], ["Si", 0.8004, 0.868, 0.9256], ["O", 0.734, 0.2332, 0.7272], ["O", 0.2491, 0.2436, 0.8826], ["O", 0.4732, 0.3278, 0.7437], ["O", 0.2182, 0.2869, 0.955], ["O", 0.2206, 0.5207, 0.5491], ["O", 0.5103, 0.7441, 0.9024], ["O", 0.0259, 0.514, 0.501], ["Ta", 0.9128, 0.3848, 0.5344], ["O", 0.478, 0.576, 0.8125], ["O", 0.3354, 0.8839, 0.8593], ["O", 0.4894, 0.5842, 0.7184], ["O", 0.5618, 0.6827, 0.6495], ["O", 0.9097, 0.7462, 0.8073], ["O", 0.5867, 0.0048, 0.4811], ["O", 0.1864, 0.5446, 0.6305], ["O", 0.0266, 0.7467, 0.9416], ["Ta", 0.8784, 0.6802, 0.6764], ["O", 0.4072, 0.1759, 0.8245], ["Ta", 0.233, 0.2112, 0.8259], ["O", 0.1265, 0.8806, 0.8545], ["O", 0.4038, 0.9597, 0.7937], ["O", 0.5836, 0.2089, 0.6504], ["Ta", 0.0607, 0.3519, 0.7719], ["O", 0.274, 0.2343, 0.7021], ["O", 0.1417, 0.6268, 0.9855], ["O", 0.8083, 0.9673, 0.7512], ["O", 0.3656, 0.8989, 0.4689], ["O", 0.668, 0.0323, 0.6827], ["O", 0.9988, 0.5127, 0.9243], ["O", 0.2049, 0.0607, 0.8136], ["O", 0.2372, 0.5006, 0.9283], ["O", 0.8953, 0.9179, 0.8946], ["Si", 0.5137, 0.4782, 0.8462], ["O", 0.3037, 0.3167, 0.5803], ["Ta", 0.1302, 0.6324, 0.9245], ["Ta", 0.1159, 0.6292, 0.5296], ["O", 0.4487, 0.1437, 0.5266], ["Ta", 0.6741, 0.774, 0.6256], ["O", 0.0994, 0.1034, 0.6598], ["O", 0.0317, 0.4174, 0.5743], ["O", 0.8831, 0.9006, 0.4681], ["O", 0.6697, 0.2341, 0.4967], ["O", 0.6179, 0.3818, 0.5826], ["Ta", 0.7517, 0.251, 0.9369], ["O", 0.2309, 0.2024, 0.51], ["O", 0.0703, 0.2074, 0.7441], ["O", 0.0463, 0.513, 0.7935], ["Ta", 0.7022, 0.0703, 0.7338], ["O", 0.1772, 0.7243, 0.5788], ["Ta", 0.9491, 0.8668, 0.7658], ["O", 0.2611, 0.735, 0.9167], ["O", 0.0282, 0.7079, 0.6566], ["O", 0.3664, 0.4413, 0.677], ["O", 0.3218, 0.6924, 0.6638], ["O", 0.4728, 0.9871, 0.9173], ["O", 0.3994, 0.4288, 0.9728], ["O", 0.2602, 0.9318, 0.7435], ["O", 0.5881, 0.3886, 0.8185], ["O", 0.0375, 0.1585, 0.9683], ["O", 0.409, 0.4208, 0.87], ["O", 0.9386, 0.9299, 0.6302], ["Si", 0.8758, 0.4811, 0.9071], ["Ta", 0.1089, 0.2447, 0.6879], ["O", 0.1441, 0.3237, 0.639], ["Ta", 0.0603, 0.9528, 0.6637], ["O", 0.0831, 0.2786, 0.8232], ["Ta", 0.5615, 0.521, 0.5655], ["Ta", 0.6156, 0.3274, 0.7663], ["O", 0.5933, 0.0042, 0.8522]]}, "definitions": "The barrier for holes is the channel's valence edge less the insulator's, and that for electrons is the insulator's conduction edge less the channel's. By our own rule, the glass's valence edge passes over one filled level for every 20 anions, which in oxides usually puts it 0.2 to 0.7 eV under the highest, and with nitrogen can put it further. Its conduction edge passes over up to as many empty levels that are spread over fewer than ten atoms.", "run_times": ["r²SCAN and HSE06 on the channel's crystal in our DFT code (8 atoms): 279 s on 16 vCPUs (AMD EPYC).", "melt, quench and vibrations of the glass with PET-MAD, 6 runs (100 atoms): 1,555 to 1,980 s each on 4 vCPUs (AMD EPYC).", "r²SCAN relaxation of the glass in our DFT code, 6 runs (100 atoms): 198 to 371 s each on 16 vCPUs (AMD EPYC, Intel Xeon).", "levels of the glass in our DFT code, once with HSE06 and twice with dielectric-dependent PBE0, 6 runs (100 atoms): 230 to 503 s each on 16 vCPUs (AMD EPYC, Intel Xeon).", "melt and quench of the insulator on the channel with PET-MAD, 10 runs (238 atoms): 548 to 1,627 s each on 16 vCPUs (AMD EPYC, Intel Xeon).", "r²SCAN relaxation of the stack in our DFT code, 10 runs (238 atoms): 249 to 848 s each on 16 vCPUs (AMD EPYC, Intel Xeon)."]}